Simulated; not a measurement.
{"formula": "LaMgGe", "space_group": "P4/nmm", "property": "magnetic moments under pressure", "method": {"name": "r²SCAN, from cells of slightly less and more volume with the shape and atoms relaxed, at 0 K", "program": "dft", "known_error": "In our tests of r²SCAN on three strongly magnetic metals, the net moment's fall with pressure was within 12% of the measured one in two of them, but three times too small in YFe₂, and in 29 crystals whose d ln m/d ln V was 1 or more, another meta-GGA found no magnetic order in half, and typically differed by a factor of two in the rest."}, "notes": ["The remaining notes are on the crystal's structure and ground state.", "r²SCAN can give a metal moments that are too large, or that the real one lacks, and can choose the wrong order."], "structure": {"origin_choice": 2, "cell": {"a": 4.369, "c": 7.806}, "sites": [["La", "2c", 0.25, 0.25, 0.3535], ["Mg", "2a", 0.75, 0.25, 0], ["Ge", "2c", 0.25, 0.25, 0.7749]], "relaxed_in": "r²SCAN", "starting_structure": "a calculated one from the Alexandria database"}, "values": {"log_moment_slope_with_log_volume": 0.96, "hydrostatic_bulk_modulus_GPa": 59.6}, "ground_state": {"method": "r²SCAN", "program": "dft", "energy_above_hull_meV_per_atom": 1, "magnetic_order": "ferromagnetic"}, "notes_on_the_results": {"notes": ["With 2% less and more volume (steps of 0.02 in ln V), and the shape and atoms relaxed, in the same magnetic order, the pressure changes by +1.24 and −1.14 GPa, which is a bulk modulus of 59.6 GPa. Each 1% of volume changes a by 0.31% and c by 0.38%.", "The integral of the spin density's size, which is 0.32 μB per atom, changes by −1.87% when squeezed and by +1.96% when stretched, so d ln m/d ln V is 0.96. The net moment changes by −0.012 and +0.013 μB per formula unit."]}, "run_times": {"this_property": ["r²SCAN relaxation in a fixed cell, 5 runs (6 atoms, 576 k-points, spin-polarised): from 14 s (1 step) to 21 s (3 steps) on 16 vCPUs (Intel Xeon), summing to 90 s."]}}